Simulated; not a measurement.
{"film": "amorphous In–Ga–Zn oxide (In:Ga:Zn = 2:1:3)", "defect": "an oxygen vacancy", "method": "Plane-wave PAW DFT in VASP 6.6.1, with the potentials In_d, Ga_d_GW, Zn, O and H, at 450 eV, in a periodic amorphous cell of about 72 metal atoms, made self-consistent at the one k-point (¼, ¼, ¼). Each run begins with a rough one in PBEsol, which in a charged cell gives a BRMIX warning, as it starts from neutral atoms. Every run is a single point at a structure that r²SCAN relaxed in our DFT code, in a cell that a learned potential had quenched. A defect's structure is a minimum from a search about one site. It needn't be the lowest there, nor its charge the stable one. The cell has one defect for about 100 O, and a uniform background cancels any charge. Its O are matched to the perfect film's by the least movement, which also names any vacant site, and a distance from the defect is from the nearest of that site and its H. r²SCAN and LAK are meta-GGAs, and HSE06 is a screened hybrid. A shift is a core electron's binding energy, as XPS sees it, less its element's mean in the perfect cell. An initial-state shift has no hole, and is that of the depth of r²SCAN's 1s level, for the metals too. A shift with the hole comes from the cost in total energy of taking an electron from one atom's O 1s, In 3d, Ga 2p or Zn 2p shell and out of the cell, while the valence electrons relax, without spin, and the atoms and the other core electrons are held. That cost less the 1s level's depth is set against its mean over eight O, or two atoms of that metal, drawn at random from the perfect cell, and the difference is added to the initial-state shift. A defect's cell is aligned with the perfect one on the levels of the half of the atoms that lie furthest from the defect. The atoms described are any hydroxyl's O, the nearest metal to any H on metal and, where electrons are trapped, the nearby metal or pair of metals whose spheres gain most s electrons in r²SCAN. Beside an H, those must also match the metals that hold the electrons in our DFT code. If that leaves no O or no metal, the most changed one is added, which is that within 4 Å whose 1s level the defect moves most, up or down. In, Ga and Zn count as bonded to O within 2.65, 2.35 and 2.5 Å, and to H within 2.45, 2.2 and 2.25, and H to O within 1.3.", "film's_making": "The film is modelled by 7 cubic, periodic and stoichiometric cells of 162 atoms, with no surface and no hydrogen of their own. A learned potential cooled each from a melt, at 10 K/ps from 1,900 to 700 K, at no pressure. 3 more of this film's cells were dropped for beginning to crystallise. r²SCAN relaxed the cells to zero pressure, though a cube keeps a shear stress of about 1 GPa, and aged them: it put a vacancy (neutral, and +2) or a proton at each O, or a hydride beside each metal atom, relaxed, undid that and relaxed again, and kept any form that was over 0.04 eV lower with no O–O or metal–metal bond. A wider search can still find lower ones. A sputtered or ALD film isn't made so, and its structure may differ.", "known_errors": "An initial-state shift can have the wrong sign beside a defect: in our first 450 or so defects, r²SCAN's hole added 0.4 to 1.0 eV at a hydroxyl, and took 0.3 to 1.0 eV from a metal with trapped electrons, 0.2 ± 0.1 from a hydride's metal and 0.1 ± 0.2 from an O beside a vacancy. Beside a charged defect that was alone, with no free carriers, the shifts would be roughly 0.2 eV higher for each positive charge and lower for each negative one, which can be 100% of them, and that isn't added. The few drawn atoms leave the zero of the shifts with a hole unsure by about 0.04 eV, or 8% of a shift of 0.5 eV. In five defects' cells, a cutoff of 600 eV or four k-points moved r²SCAN's shifts by at most 0.01 eV, or 2% of their mean size. Between gases, such shifts were within about 5% of those of PySCF with all electrons, though each metal had only two or three gases. No larger cell was tried, and no second code has repeated a film.", "lab_check": "Against hydroxyls' measured O 1s shifts in eight crystalline hydroxides and oxyhydroxides, r²SCAN's were 14% (0.16 eV) off on average, mostly too small, which passes our bar of 25%. LAK's and HSE06's were 12% off. In amorphous InGaZnO₄, ZnGa₂O₄ and ZnAl₂O₄, seven separations of O 1s from a metal's line, less the same in that metal's own oxide, were 92% (0.23 eV) off in r²SCAN, which misses that bar, though the sources themselves scatter by 0.1 to 0.3 eV. The shifts of metal–metal bonds in GaSe and InSe had the right sign and were 33% too small, but are too few for a test. No shift at a vacancy or a hydride was checked.", "series": "XPS shifts: oxygen vacancies in amorphous In–Ga–Zn oxide (In:Ga:Zn = 2:1:3)", "cell": {"name": "cell 5, site 88", "atoms_with_no_defect": "In24 Ga12 Zn36 O90", "side_Å": 12.71, "film's_density_g/cm³": 6.06}, "charge": "+2", "metals_about_the_vacant_site_in_the_perfect_film": "Ga2Zn", "atoms_within_4_Å_of_the_defect_or_described_below,_by_their_numbers_in_this_cell,_xyz_in_Å": "the vacant site: 0.00 0.00 0.00; Ga 33: -1.05 0.82 -0.38; O 157: -1.25 -0.20 1.19; O 129: -0.32 -0.06 -1.82; O 79: 0.12 2.14 0.22; Zn 67: 0.41 0.80 2.00; Ga 27: 0.02 -1.89 -1.60; Zn 69: 1.98 1.87 -0.26; O 140: -0.32 -2.78 0.00; Zn 36: -1.98 -1.91 0.65; O 102: 2.40 0.92 1.42; O 154: 1.89 -1.88 -1.59; O 84: -2.61 1.55 -0.93; Zn 52: 0.88 -2.88 1.60; O 146: 2.41 1.44 -2.14; Ga 29: 2.35 -0.42 -2.64; O 118: 0.52 -0.47 3.54; Zn 56: 3.17 -0.78 1.62; Zn 62: -1.22 -1.29 3.37; O 107: -0.46 2.08 3.18; O 108: -3.27 -1.84 -0.86", "about_this_form": ["The film doesn't go back once this defect is undone, so its changes include a lasting rearrangement."], "atoms": [{"line": "O 1s of atom 102", "is": "the most changed O within 4 Å", "neighbours_(and_how_many_O_each_metal_has)": "Zn at 1.87 Å (3 O), Zn at 1.98 Å (4 O), Zn at 2.04 Å (4 O), Zn at 2.07 Å (5 O)", "from_the_defect_Å": 2.93, "in_the_perfect_film": "Zn at 1.81 Å (3 O), Zn at 1.85 Å (4 O), Zn at 1.94 Å (4 O)", "moved_from_there_Å": 0.38, "initial-state_shift_in_r²SCAN_eV": 0.83, "of_which_the_change_from_the_perfect_film_eV": 0.81, "shift_with_the_hole_eV": {"r²SCAN": 0.68, "LAK": 0.69, "HSE06": 0.71}}, {"line": "Zn 2p of atom 62", "is": "the most changed metal within 4 Å", "neighbours": "O at 1.90, 1.93, 1.98 and 2.43 Å; nearest metal Zn at 2.82 Å", "from_the_defect_Å": 3.81, "in_the_perfect_film": "O at 1.88, 1.99, 2.00 and 2.03 Å; nearest metal Zn at 2.76 Å", "moved_from_there_Å": 0.36, "initial-state_shift_in_r²SCAN_eV": 0.67, "of_which_the_change_from_the_perfect_film_eV": 0.77, "shift_with_the_hole_eV": {"r²SCAN": 0.5, "LAK": 0.52, "HSE06": 0.54}}], "other_atoms_within_4_Å": {"columns": "the atom (and its neighbours), its distance from the defect in Å, its initial-state shift in r²SCAN, and the change in that from the perfect film, in eV", "rows": ["Ga 33 (4 O) 1.38 -0.03 0.28", "O 157 (GaZn3, was Zn4) 1.74 0.33 0.46", "O 129 (InGa2) 1.85 0.21 0.60", "O 79 (GaZn3) 2.15 0.25 0.07", "Zn 67 (5 O, was 4 O) 2.19 -0.06 0.48", "Ga 27 (4 O, was 5 O) 2.48 0.10 0.21", "Zn 69 (4 O) 2.73 0.18 0.14", "O 140 (InGaZn2) 2.80 0.14 0.33", "Zn 36 (4 O) 2.83 0.09 0.52", "O 154 (InGa2) 3.11 0.40 0.30", "O 84 (Ga2Zn) 3.17 0.21 -0.01", "Zn 52 (4 O, was 5 O) 3.41 0.24 0.32", "O 146 (InGaZn2) 3.53 0.30 0.39", "Ga 29 (4 O) 3.56 0.07 0.18", "O 118 (Zn4) 3.61 -0.07 0.24", "Zn 56 (3 O) 3.65 1.08 0.09", "O 107 (InGaZn2, was InGaZn) 3.83 -0.02 0.03", "O 108 (In2GaZn) 3.85 0.27 0.25"]}, "initial-state_shifts_in_r²SCAN_of_the_cell's_89_O": {"mean_change_from_the_perfect_film_of_the_11_within_4_Å_eV": 0.31, "greatest_eV": {"here": 0.87, "at_the_same_sites_in_the_perfect_film": 0.69}, "number_over_+0.8_eV": {"here": 2, "at_the_same_sites_in_the_perfect_film": 0}}, "rough_addition_to_the_shifts_beside_the_defect_if_it_were_alone,_with_no_background_or_free_carriers,_as_a_point_charge_in_the_film's_calculated_static_permittivity_eV": 0.36, "mean_seconds_for_one_hole_on_16_vCPUs,_with_the_last_two_starting_from_r²SCAN's_orbitals": {"the start in PBEsol": 182, "r²SCAN": 282, "LAK": 365, "HSE06": 1919}, "run_times": ["r²SCAN ground state, with core levels and field gradients, in VASP, 2 runs (161 to 162 atoms): 600 to 816 s each on 16 vCPUs (AMD EPYC).", "single points with a core hole in r²SCAN, then LAK, then HSE06, in VASP, 2 runs (161 atoms): 2,206 to 3,294 s each on 16 vCPUs (AMD EPYC, Intel Xeon).", "LAK ground state, with core levels and field gradients, in VASP (161 atoms): 598 s on 16 vCPUs (Intel Xeon).", "HSE06 ground state, with core levels and field gradients, in VASP (161 atoms): 3,370 s on 16 vCPUs (AMD EPYC)."]}